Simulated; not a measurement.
{"formula": "CaAu2Si2", "space_group": "I4/mmm", "property": "relaxed structure and formation energy", "method": {"name": "r²SCAN", "program": "our DFT code", "known_error": "On alloys and other crystals with few anions or none in our tests, it missed measured formation enthalpies by 0.05 eV per atom and volumes by 1.5% on average."}, "notes": ["A learned potential took the relaxation's first steps, and DFT finished it. No distortion of lower symmetry was looked for, except any that an order of spins or orbitals brings, so the crystal may be unstable against one.", "The values with spin–orbit coupling rest on a further run, with no atom moved. All the others leave it out. In our tests on six compounds, our DFT code and VASP differed by 0.01 eV per atom on average in the coupling's effect on the formation energy.", "The hull is built from a list of measured and predicted phases of these elements, in the same method. Most of those were relaxed by a learned potential and then loosely by DFT, which in a few left the potential's cell as it was.", "In our tests the cohesive energies of 22 transition metals missed by 0.4 eV per atom on average, and a compound carries its elements' errors in proportion.", "The states at the Fermi level are averaged over about 0.1 eV.", "The formation energy is relative to fcc Ca, fcc Au and diamond Si.", "Our list of phases has no other structure of this formula, so none was compared."], "structure": {"cell": {"a": 4.339, "c": 10.019}, "sites": [["Ca", "2a", 0, 0, 0], ["Au", "4d", 0, 0.5, 0.25], ["Si", "4e", 0, 0, 0.3846]], "relaxed_in": "r²SCAN", "before_relaxation": {"source": "a calculated one from the Materials Project", "space_group": "I4/mmm", "cell": {"a": 4.333, "c": 10.05}, "sites": [["Ca", "2a", 0, 0, 0], ["Au", "4d", 0, 0.5, 0.25], ["Si", "4e", 0, 0, 0.385]]}}, "values": {"formation_energy_eV_per_atom": -0.51, "energy_above_hull_meV_per_atom": 0, "cohesive_energy_eV_per_atom": 4.16, "band_gap_eV": 0.0, "states_at_fermi_level_per_eV_per_atom": 0.26, "unenhanced_sommerfeld_coefficient_mJ_per_K2_per_mol_of_atoms": 0.61, "density_g_per_cm3": 8.63, "volume_Å3_per_atom": 18.87, "magnetic_order": "none", "formation_energy_with_spin_orbit_eV_per_atom": -0.53, "band_gap_with_spin_orbit_eV": 0.0, "states_at_fermi_level_with_spin_orbit_per_eV_per_atom": 0.26, "dimensions_of_bonding": 3, "is_polar": false, "nearest_neighbours_Å": {"Si–Si": 2.31, "Au–Si": 2.55, "Ca–Si": 3.28}, "neighbours": {"Ca": "8 Si at 3.28 Å and 8 Au at 3.31 Å [2 more Si at 3.85 Å]", "Au": "4 Si at 2.55 Å, 4 Au at 3.07 Å and 4 Ca at 3.31 Å", "Si": "1 Si at 2.31 Å, 4 Au at 2.55 Å and 4 Ca at 3.28 Å [1 more Ca at 3.85 Å]"}, "lowest_mixture_of_other_formulas": [{"formula": "Ca2Au6Si3", "space_group": "P-62m", "share_of_atoms": 0.55, "formation_energy_eV_per_atom": -0.515, "structure_is_from": "Alexandria"}, {"formula": "CaAuSi", "space_group": "Imm2", "share_of_atoms": 0.3, "formation_energy_eV_per_atom": -0.744, "structure_is_from": "OQMD"}, {"formula": "Si", "share_of_atoms": 0.15}], "energy_above_that_mixture_meV_per_atom": -4}, "measured": ["Measured: volume 18.70 Å³/atom (diffraction)."], "notes_on_the_results": {"notes": ["The relaxed crystal is itself among the listed phases, one from the Materials Project, and the Materials Project or the COD lists a sample in its space group.", "No lower state came from starting with parallel spins."]}, "run_times": {"relaxation_and_ground_state": ["Our DFT code, r²SCAN single point, 5 runs (5 atoms): from 2 s (400 k-points, light settings) to 9 s (128 k-points, spin-polarised) on 4 vCPUs (AMD EPYC), summing to 29 s.", "Our DFT code, r²SCAN relaxation (5 atoms, 400 k-points, 5 steps): 9 s on 4 vCPUs (AMD EPYC).", "Our DFT code, r²SCAN single point with band energies (5 atoms, 512 k-points, bands at 199 k-points): 15 s on 4 vCPUs (Intel Xeon).", "Our DFT code, r²SCAN single point with density of states (5 atoms, 243 k-points, 1,944-point k-mesh for the density of states): 4 s on 4 vCPUs (AMD EPYC).", "Our DFT code, r²SCAN+SOC single point with density of states (5 atoms, 243 k-points, 1,944-point k-mesh for the density of states): 11 s on 16 vCPUs (AMD EPYC).", "Together these used 6.7 vCPU-minutes."]}}